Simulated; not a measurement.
{"title": "Selective deposition: Mo(CO)₆ [hexacarbonylmolybdenum] on a layer of the inhibitor Si(nPr)Cl₃ [trichloro(propyl)silane] on amorphous Si₃N₄ with 4.3 NH₂ and 4.3 NH per nm²", "layer": {"each_molecule_binds_by": "Si(nPr)Cl₃ + H* → SiC₃H₇Cl₂* + HCl", "molecules_in_the_full_cell": 3, "molecules_per_nm2": 2.6, "note": "The layer is taken as given here, whether or not it would form and last at a process's temperature."}, "notation": "A star marks what is bound to the surface, and an inhibitor's group is written as its formula in square brackets.", "series": [{"series": "Selective deposition: Mo(CO)₆ [hexacarbonylmolybdenum] on a layer of Si(nPr)Cl₃ [trichloro(propyl)silane] on each surface", "what_changes": "the surface"}, {"series": "Selective deposition: each precursor on a layer of Si(nPr)Cl₃ [trichloro(propyl)silane] on amorphous Si₃N₄ with 4.3 NH₂ and 4.3 NH per nm²", "what_changes": "the precursor"}, {"series": "Selective deposition: Mo(CO)₆ [hexacarbonylmolybdenum] on a layer of each inhibitor on amorphous Si₃N₄ with 4.3 NH₂ and 4.3 NH per nm²", "what_changes": "the inhibitor"}], "method": {"slab": "The slab was cut from a glass that learned NEP potentials quenched from the melt, and that r²SCAN+rVV10 relaxed to zero stress. Its lower part is held, and the cut bonds there are capped with H. The learned PET-MAD-S 1.6 annealed both the glass and the slab's top, and r²SCAN+rVV10 then chose among several forms. Learned potentials proposed the layer's packing. For this record DFT relaxed all but the 39 held atoms of the slab's 141 (Si₃₄C₉H₄₆N₄₆Cl₆), in a periodic cell of 10.73 by 10.87 Å at 87° (1.16 nm²) that is 30 Å high. Those atoms and that height are the full layer's.", "dft": "Plane-wave PAW DFT, with a cutoff of 540 eV (around which the plane waves fade out), the Γ point alone, Gaussian smearing of 0.01 eV and a dipole correction. Each gas is one molecule in a box, at the same cutoff. Structures were converged on r²SCAN+rVV10's own forces, to 0.05 eV/Å, or at worst 0.1, unless a doubt says otherwise, by our optimiser, in which a learned potential only chooses the next point. Each energy is then a single point with a search for lower electronic states, magnetic ones included. The values in HSE06-D3(BJ), optB88-vdW, rev-vdW-DF2 and ωB97M-V are such single points on r²SCAN+rVV10's structures, and not those methods' own minima or saddles.", "search": "The structures were proposed by the potential PET-MAD (PET-MAD-S 1.6, learned from r²SCAN without spin), with D3(BJ) added. For binding, the whole precursor was dropped on the layer from up to 32 starts, and the lowest were briefly annealed with the layer. A reaction's own start counts as bound too, unless the potential's way in to it has a hump that would hinder it. A lower start behind such a hump is noted, or listed as a reaction if it binds by over 1.8 eV. Each search's energies count from the lowest, in DFT, of a few forms of the layer alone, among them any lower one that it had itself made. These reactions were searched, unless a note says otherwise: the sort that is fastest on the clean face and up to two others, at the roomiest places that the layer leaves, and the likeliest of a few sorts of attack on the inhibitor. For each, the precursor was lowered into the layer from up to 32 starts, held with its bonds half made, and annealed. The lowest structures were climbed to saddles, or scanned along those bonds. Where the top was low, the precursor was also drawn back out by stages, to look for a higher point on its way in. DFT then converged the best path's top and its products, but didn't follow the path between them. A saddle has a negative curvature in DFT along the reacting bonds, and may have soft unstable motions besides. Where none was reached, the top is a structure that springs held, without the springs' energy, which can lie above or below the true saddle. Where the way in has a top too, the values are for the one whose free energy at 500 K is estimated to be higher, and each rate takes whichever is higher by its own method and temperature. A second learned potential also annealed some of the best structures, and its structure is used where DFT found that clearly lower. A lower pose or path, or another reaction altogether, may exist.", "states": "All of these are r²SCAN+rVV10's, unless a key names another method. An atom's number is its place in the cell, and a bonded neighbour is any atom within about 1.3 times the sum of the covalent radii, which at a saddle can be a mere contact. Energies count from the surface before the step, with any arriving gas far away. A slab's gap and edges are those of the whole thin slab at its k-points, surface states and underside included, so they aren't the material's own. The dipole is the whole cell's, and is positive where its positive end is on top. The room above a site is the mean distance to the inhibitors' nearest heavy atom from points 1.5, 3 and 4.5 Å above it, each counted up to 6 Å. Positions are those of the precursor and the atoms that hold it, with the vacuum along +z.", "rates": "Rates are by transition-state theory, from each named method's energies on r²SCAN+rVV10's structures, with a value for each temperature. The spread is the range of the methods' logarithms. rev-vdW-DF2 and optB88-vdW are close kin, so their agreement shows little. Gases are ideal, with their translation, rigid rotation, symmetry number and spin. Estimated vibrations come from a rule of ours, which turns a gas's rigid motions into soft vibrations and is fitted to calculated ones, so their prefactors are only typical ones. On 919 calculated states, most of them outside that fit, it misses the free energy's thermal part by 12% on average (about 13-fold in a rate at 280 °C), and by far more with bulky ligands, so it's shifted to match a like calculated state where there is one. For a bulky precursor that is bonded or reacting on an insulator's layer, that shift instead comes from fits of ours to how tightly its structure is held, made on about 4,000 calculated states. With each face left out in turn, they miss those states' thermal part by 5% on average (about threefold in a rate at 250 °C). They're less sure in the most crowded states, and at a top that is no saddle. Every site is taken to cover 0.2 nm², to match the calculated one, to ignore its neighbours and to trap each molecule that strikes it while it's empty. Desorption follows from that by detailed balance. “At once” marks a constant over kT/h, about 10¹³ s⁻¹, where this theory fails and no spread is given. A reaction's rate is how fast an unreacted site is converted for good, if that were its only reaction. A product can fall back until its by-product leaves, or until a further step uses it up, which is assumed to take a second. Only the time that a site spends unreacted is counted, so a rate can exceed that step's. The rate includes the wait for a molecule, so it can't exceed the collisions, and methods that all reach that limit may still differ on the barrier. Tunnelling, other conformers and a weakly bound molecule's free gliding are left out, so the spread isn't the whole error. These are single steps on an ideal face, and not rates of growth."}, "known_errors": ["This method's transition states missed our check against measurements: r²SCAN+rVV10 put 18 of 19, mostly of small molecules on silicon and metals, lower against the gas than experiments do, and was off by 0.38 eV on average (76% of their mean size, or 3.7 decades in a rate at 250 °C), and rev-vdW-DF2 by 0.30 eV (59%). A second check judged r²SCAN+rVV10's mean errors by pass marks that we fixed beforehand. Its measurements are mostly of small molecules, and its desorptions mostly of weakly bound ones, near 200 K. The 55 free-energy barriers to desorption from metals were 22% off, mostly too high, which passes, but is no better than guessing one value for all (rev-vdW-DF2 was 30% off, mostly too low, and misses). Without Au and Ag r²SCAN+rVV10's error is 32%, which would miss. The 31 on bare oxides and graphite were 18% off, which passes (rev-vdW-DF2 was 29% off, and misses). The 20 prefactors of desorption were 1.5 decades off, mostly too high, which only just passes, but is no better than guessing one value for all. The 16 free-energy barriers to a first reaction on metals were 26% off, mostly too low, which misses (rev-vdW-DF2 was 26% off, mostly too low, and misses). The 14 free-energy barriers to a layer's decomposition on metals were 51% off, mostly too high, which misses, and is no better than guessing one value for all (rev-vdW-DF2 was 50% off, and misses). The worst was four times too high, in a perfect layer that left its fragments no free site, and 3 more layers gave no value. The 10 chances that a precursor reacts at a collision were 4.2 decades off, too high in 8, which misses, and is no better than guessing one value for all (rev-vdW-DF2 was 4.0 decades off, too high in 8, and misses). About half of those references are our estimates from the dose that saturates a face, whereas the calculation is for its best site. The 12 chances that H₂ or CH₄ reacts at a collision with a metal were 1.6 decades off, too high in 12, which passes (rev-vdW-DF2 was 1.0 decades off, too high in 10, and passes). The 43 full layers' densities were 27% off, which misses. On metals the outcome was right for 42 of 43 molecules that react on heating, and 18 of 27 that leave whole, which misses. Another 5 of its slowest cases hadn't ended. No rate was checked for a precursor of Mo, Ru or Hf, on a native oxide, or for any precursor on a layer.", "The layer is one packing in a small periodic cell, on an ideal slab, and a missing molecule repeats in every cell. A real layer has a range of gaps, and boundaries and dirt, and can spread aside to make room. A co-reactant can also change it, as by hydrolysing a silane's remaining ligands. So these numbers don't say whether a real film grows. No barrier in a layer has been checked against a measurement.", "Forty cases on layers were searched again, from another seed and with twice the effort. In r²SCAN+rVV10, 76 bound states moved by 0.06 eV on average (5% of the binding), and three were lower by 0.2 to 0.9 eV. 126 reactions' tops moved by 0.15 eV (13% of their mean distance from the gas's level): 12 were lower by 0.2 to 1.3 eV, and 14 higher by 0.2 to 1.0. So the fastest rate at 250 °C moved over a hundredfold on 17 of 75 faces. Both searches share their potentials and their rules for sites, and can miss the same path.", "Outside the rates, energies are electronic ones, extrapolated to no smearing, with no zero-point, thermal or entropy terms and no spin–orbit coupling. They hold for this slab and coverage, and the slab's size wasn't varied for this case.", "These are calculated steps on ideal slabs, and no forecast of whether or where a film grows, even where the methods agree. A rule that we built on such steps called 22 of 50 published cases of selective deposition rightly (44%), where always saying “no selectivity” gets 25.", "The Si₃N₄ slab isn't in its lowest form. The values here count from the slab as it was prepared, unless they say otherwise."], "doubts": ["This is one patch of 1.2 nm² of one glass, whose sites differ from each other and from other patches'. Its top has tetrahedra that share an edge, which may be unusually reactive."], "on_the_full_layer": {"the_layer_alone": {"room_above_the_roomiest_site_Å": 2.6, "gap_eV": {"r²SCAN+rVV10": 3.98, "HSE06-D3(BJ)": 4.85}, "band_edges_from_the_vacuum_eV": {"r²SCAN+rVV10": {"highest_filled": -5.07, "lowest_empty": -1.09}, "HSE06-D3(BJ)": {"highest_filled": -5.71, "lowest_empty": -0.86}}, "dipole_e_Å": 0.11}, "binding": {"value": {"quantity": "adsorption energy of the whole precursor, which is negative where it binds", "eV": {"r²SCAN+rVV10": -0.6, "HSE06-D3(BJ)": -0.66, "optB88-vdW": -0.81, "rev-vdW-DF2": -0.53, "ωB97M-V": -0.68}, "agreement": "The slab's 5 methods with dispersion agree on the sign, and span 0.28 eV, or 47% of r²SCAN+rVV10's value."}, "held_by": "no bond or hydrogen bond, going by distances", "shortest_distances_Å": {"its O to an inhibitor's H": 2.52}, "height_of_its_Mo_above_the_undisturbed_layer's_highest_heavy_atom_Å": 1.2, "bader_charge_of_the_bound_molecule_e": -0.03}, "reactions": [{"sort": "loss of its CO to the gas", "equation": "Mo(CO)₆ → Mo(CO)₅* + CO", "outcome": "DFT converged a saddle, which in the learned potential leads from the whole precursor to the products. On the way in between the inhibitors, the potential found no hump that lay above both its own top of the reaction and a level 1.1 eV under the gas.", "doubts": ["Its by-product was started where a simple model of dispersion holds it well, so it may bind more strongly elsewhere on the surface."], "values": [{"quantity": "energy of the saddle, from the layer and the gas apart", "eV": {"r²SCAN+rVV10": 1.78, "HSE06-D3(BJ)": 1.83, "optB88-vdW": 1.63, "rev-vdW-DF2": 2.0, "ωB97M-V": 1.67}, "agreement": "The slab's 5 methods with dispersion agree on the sign, and span 0.37 eV, or 21% of r²SCAN+rVV10's value."}, {"quantity": "barrier, from the bound precursor to the saddle", "eV": {"r²SCAN+rVV10": 2.38, "HSE06-D3(BJ)": 2.49, "optB88-vdW": 2.44, "rev-vdW-DF2": 2.53, "ωB97M-V": 2.35}, "agreement": "The slab's 5 methods with dispersion span 0.18 eV, or 8% of r²SCAN+rVV10's value."}, {"quantity": "that top less the same reaction's on the clean face, each from its own reactants apart, in its own cell and at its own best site, which needn't be the same one", "eV": {"r²SCAN+rVV10": 1.24, "HSE06-D3(BJ)": 1.34, "optB88-vdW": 1.2, "rev-vdW-DF2": 1.34, "ωB97M-V": 1.11}, "agreement": "The slab's 5 methods with dispersion agree on the sign, and span 0.23 eV, or 19% of r²SCAN+rVV10's value."}, {"quantity": "reaction energy with all the products on the surface, from the layer and the gas apart", "eV": {"r²SCAN+rVV10": 0.96, "HSE06-D3(BJ)": 0.9, "optB88-vdW": 0.8, "rev-vdW-DF2": 1.16, "ωB97M-V": 0.73}, "agreement": "The slab's 5 methods with dispersion agree on the sign, and span 0.43 eV, or 45% of r²SCAN+rVV10's value."}, {"quantity": "reaction energy with its last product in the gas, from the layer and the gas apart", "eV": {"r²SCAN+rVV10": 1.09, "HSE06-D3(BJ)": 1.02, "optB88-vdW": 0.96, "rev-vdW-DF2": 1.27, "ωB97M-V": 0.86}, "agreement": "The slab's 5 methods with dispersion agree on the sign, and span 0.41 eV, or 38% of r²SCAN+rVV10's value."}], "states": [{"state": "the reaction's top", "energy_eV": 1.78, "lengths_Å": {"Mo142–N100": 2.85, "Mo142–C145": 3.01}, "height_of_its_Mo_above_the_undisturbed_layer's_highest_heavy_atom_Å": -1.2, "bonded_neighbours_Å": {"N100": "H101 1.01, H102 1.02, Si71 1.76", "Mo142": "C151 1.93, C147 2.03, C149 2.03, C153 2.03, C143 2.05", "C145": "O146 1.13"}, "bader_charges_e": {"N100": -1.54, "Mo142": 1.44, "C145": 1.12}, "gap_eV": {"r²SCAN+rVV10": 2.35, "HSE06-D3(BJ)": 3.19}, "dipole_e_Å": -0.37}, {"state": "the products on the surface", "energy_eV": 0.96, "lengths_Å": {"Mo142–N100": 2.42, "Mo142–C145": 5.0}, "height_of_its_Mo_above_the_undisturbed_layer's_highest_heavy_atom_Å": -1.7, "bonded_neighbours_Å": {"N100": "H101 1.02, H102 1.02, Si71 1.78, Mo142 2.42", "Mo142": "C151 1.96, C153 2.01, C149 2.04, C147 2.04, C143 2.05, N100 2.42", "C145": "O146 1.13"}, "bader_charges_e": {"N100": -1.54, "Mo142": 1.46, "C145": 1.21}, "gap_eV": {"r²SCAN+rVV10": 3.03, "HSE06-D3(BJ)": 3.76}, "dipole_e_Å": -0.47}, {"state": "the surface without what leaves", "energy_eV": 1.09, "lengths_Å": {"Mo142–N100": 2.42}, "height_of_its_Mo_above_the_undisturbed_layer's_highest_heavy_atom_Å": -1.7, "bonded_neighbours_Å": {"N100": "H101 1.02, H102 1.02, Si71 1.78, Mo142 2.42", "Mo142": "C151 1.96, C153 2.01, C149 2.04, C147 2.04, C143 2.05, N100 2.42"}, "bader_charges_e": {"N100": -1.54, "Mo142": 1.46}, "gap_eV": {"r²SCAN+rVV10": 3.03, "HSE06-D3(BJ)": 3.76}, "dipole_e_Å": -0.45}], "positions_Å": {"the reaction's top": "Si71 1.27 1.37 13.28; N100 0.80 1.46 14.98; H101 -0.18 1.69 15.09; H102 0.93 0.53 15.36; Mo142 1.31 2.36 17.63; C143 0.00 1.22 18.72; O144 -0.74 0.65 19.38; C145 2.38 -0.42 17.16; O146 2.85 -1.08 17.95; C147 2.83 1.64 18.77; O148 3.61 1.38 19.57; C149 -0.26 3.58 17.21; O150 -1.08 4.37 17.31; C151 1.35 3.59 19.12; O152 1.32 4.30 20.02; C153 2.59 3.28 16.35; O154 3.32 3.67 15.55"}}, {"sort": "a reaction in which the face's Si–N bond parts", "equation": "Mo(CO)₆ → MoC₆O₆(NH₂)*, with what it took from the face in brackets", "outcome": "DFT converged a saddle.", "doubts": ["Its way in between the inhibitors wasn't followed all the way from the gas, and may have a higher point.", "Some of these results are doubtful; see the notes after them."], "values": [{"quantity": "energy of the saddle, from the layer and the gas apart", "eV": {"r²SCAN+rVV10": 2.65, "HSE06-D3(BJ)": 2.61, "optB88-vdW": 2.52, "rev-vdW-DF2": 2.74, "ωB97M-V": 2.74}, "agreement": "The slab's 5 methods with dispersion agree on the sign, and span 0.22 eV, or 8% of r²SCAN+rVV10's value."}, {"quantity": "barrier, from the bound precursor to the saddle", "eV": {"r²SCAN+rVV10": 3.26, "HSE06-D3(BJ)": 3.27, "optB88-vdW": 3.33, "rev-vdW-DF2": 3.27, "ωB97M-V": 3.42}, "agreement": "The slab's 5 methods with dispersion span 0.16 eV, or 5% of r²SCAN+rVV10's value."}, {"quantity": "that top less the same reaction's on the clean face, each from its own reactants apart, in its own cell and at its own best site, which needn't be the same one", "eV": {"r²SCAN+rVV10": 1.66, "HSE06-D3(BJ)": 1.73, "optB88-vdW": 1.62, "rev-vdW-DF2": 1.7, "ωB97M-V": 1.58}, "agreement": "The slab's 5 methods with dispersion agree on the sign, and span 0.15 eV, or 9% of r²SCAN+rVV10's value."}, {"quantity": "reaction energy with all the products on the surface, from the layer and the gas apart", "eV": {"r²SCAN+rVV10": 1.28, "HSE06-D3(BJ)": 1.25, "optB88-vdW": 1.29, "rev-vdW-DF2": 1.53, "ωB97M-V": 1.4}, "agreement": "The slab's 5 methods with dispersion agree on the sign, and span 0.28 eV, or 22% of r²SCAN+rVV10's value."}], "states": [{"state": "the reaction's top", "energy_eV": 2.65, "lengths_Å": {"O146–Si63": 2.08, "C145–N95": 1.49, "Si63–N95": 2.09}, "height_of_its_Mo_above_the_undisturbed_layer's_highest_heavy_atom_Å": -1.4, "bonded_neighbours_Å": {"Si63": "N66 1.74, N53 1.77, N45 1.81, N95 2.09, O146 2.08", "N95": "H97 1.02, H96 1.03, C145 1.49, Si63 2.09", "C145": "O146 1.25, N95 1.49, Mo142 2.29", "O146": "C145 1.25, Si63 2.08"}, "bader_charges_e": {"Si63": 3.13, "N95": -1.25, "C145": 0.91, "O146": -1.32}, "gap_eV": {"r²SCAN+rVV10": 2.69, "HSE06-D3(BJ)": 3.69}, "dipole_e_Å": -0.38}, {"state": "the products on the surface", "energy_eV": 1.28, "lengths_Å": {"O146–Si63": 1.72, "C145–N95": 1.32, "Si63–N95": 3.15}, "height_of_its_Mo_above_the_undisturbed_layer's_highest_heavy_atom_Å": -1.5, "bonded_neighbours_Å": {"Si63": "O146 1.72, N66 1.73, N53 1.73, N45 1.77", "N95": "H97 1.01, H96 1.02, C145 1.32", "C145": "N95 1.32, O146 1.34, Mo142 2.36", "O146": "C145 1.34, Si63 1.72"}, "bader_charges_e": {"Si63": 3.21, "N95": -1.28, "C145": 1.08, "O146": -1.44}, "gap_eV": {"r²SCAN+rVV10": 3.25, "HSE06-D3(BJ)": 3.97}, "dipole_e_Å": -0.55}], "notes_on_the_results": {"doubts": ["Its saddle wasn't followed down to the reactants and the products."]}}], "not_searched": ["No attack on the inhibitor was searched, since none of the usual sorts suits it and this precursor."], "rates": {"celsius": [150, 250, 350], "gas_pressure_Pa": 10, "log10_collisions_with_a_site_per_second": [4.2, 4.2, 4.1], "the_whole_molecule": {"vibrations": "estimated", "entropy_of_adsorption_J_per_mol_K_at_250_C_and_1_bar": -162, "desorption": {"log10_prefactor_per_second_at_250_C": 16.4, "arrhenius_activation_energy_eV_at_250_C": {"r²SCAN+rVV10": 0.49, "rev-vdW-DF2": 0.41, "optB88-vdW": 0.7, "HSE06-D3(BJ)": 0.55, "ωB97M-V": 0.56}, "log10_rate_constant_per_second": {"r²SCAN+rVV10": [10.6, 11.7, 12.4], "rev-vdW-DF2": [11.5, 12.4, 13.1], "optB88-vdW": [8.1, 9.7, 10.8], "HSE06-D3(BJ)": [9.9, 11.1, 12.0], "ωB97M-V": [9.7, 11.0, 11.8], "spread": [3.4, 2.7, 2.3]}}, "log10_share_of_sites_taken_if_it_did_not_react": {"r²SCAN+rVV10": [-6.4, -7.6, -8.3], "rev-vdW-DF2": [-7.3, -8.3, -9.0], "optB88-vdW": [-3.9, -5.6, -6.7], "HSE06-D3(BJ)": [-5.7, -7.0, -7.9], "ωB97M-V": [-5.5, -6.8, -7.7], "spread": [3.4, 2.7, 2.3]}}, "reactions": [{"equation": "Mo(CO)₆ → Mo(CO)₅* + CO", "vibrations": "estimated", "over_its_transition_state_from_the_bound_molecule": {"log10_prefactor_per_second_at_250_C": 11.4, "arrhenius_activation_energy_eV_at_250_C": {"r²SCAN+rVV10": 2.37, "rev-vdW-DF2": 2.51, "optB88-vdW": 2.42, "HSE06-D3(BJ)": 2.48, "ωB97M-V": 2.34}, "log10_rate_constant_per_second": {"r²SCAN+rVV10": [-16.8, -11.4, -7.7], "rev-vdW-DF2": [-18.5, -12.8, -8.9], "optB88-vdW": [-17.4, -11.9, -8.2], "HSE06-D3(BJ)": [-18.1, -12.5, -8.6], "ωB97M-V": [-16.4, -11.1, -7.5], "spread": [2.1, 1.7, 1.4]}}, "log10_reverse_rate_constant_per_second": {"r²SCAN+rVV10": [2.0, 3.9, 5.1], "rev-vdW-DF2": [1.8, 3.7, 4.9], "optB88-vdW": [1.9, 3.7, 5.0], "HSE06-D3(BJ)": [0.7, 2.8, 4.2], "ωB97M-V": [0.5, 2.7, 4.1], "spread": [1.5, 1.2, 1.0]}, "desorption_of_its_by_product": "at once", "log10_chance_that_a_colliding_molecule_reacts_before_it_leaves": {"r²SCAN+rVV10": [-27.3, -23.1, -20.2], "rev-vdW-DF2": [-30.0, -25.2, -22.0], "optB88-vdW": [-25.5, -21.6, -19.0], "HSE06-D3(BJ)": [-27.9, -23.6, -20.6], "ωB97M-V": [-26.1, -22.1, -19.3], "spread": [4.5, 3.6, 3.0]}, "log10_rate_per_site_per_second_if_it_were_the_only_reaction": {"r²SCAN+rVV10": [-23.1, -19.0, -16.1], "rev-vdW-DF2": [-25.8, -21.1, -17.9], "optB88-vdW": [-21.3, -17.5, -14.8], "HSE06-D3(BJ)": [-23.7, -19.4, -16.5], "ωB97M-V": [-21.9, -17.9, -15.2], "spread": [4.5, 3.6, 3.1]}}, {"equation": "Mo(CO)₆ → MoC₆O₆(NH₂)*, with what it took from the face in brackets", "note": "By r²SCAN+rVV10 at 350 °C its product mostly falls back, so its rate rests on the assumed further step, and would be higher if that is quicker.", "vibrations": "estimated", "over_its_transition_state_from_the_bound_molecule": {"log10_prefactor_per_second_at_250_C": 10.5, "log10_rate_constant_per_second": {"r²SCAN+rVV10": [-28.1, -20.8, -15.7], "rev-vdW-DF2": [-28.3, -20.9, -15.8], "optB88-vdW": [-29.1, -21.5, -16.4], "HSE06-D3(BJ)": [-28.3, -20.9, -15.8], "ωB97M-V": [-30.1, -22.3, -17.1], "spread": [2.0, 1.5, 1.4]}}, "log10_rate_per_site_per_second_if_it_were_the_only_reaction": {"r²SCAN+rVV10": [-34.5, -28.5, -25.9], "rev-vdW-DF2": [-35.6, -30.5, -27.9], "optB88-vdW": [-33.0, -28.2, -26.0], "HSE06-D3(BJ)": [-33.9, -28.1, -25.6], "ωB97M-V": [-35.6, -29.5, -26.8], "spread": [2.6, 2.4, 2.3]}}]}}, "on_the_layer_with_one_molecule_missing": {"the_layer_alone": {"room_above_the_roomiest_site_Å": 3.7, "gap_eV": {"r²SCAN+rVV10": 3.99, "HSE06-D3(BJ)": 4.87}, "band_edges_from_the_vacuum_eV": {"r²SCAN+rVV10": {"highest_filled": -5.28, "lowest_empty": -1.29}, "HSE06-D3(BJ)": {"highest_filled": -5.92, "lowest_empty": -1.05}}, "dipole_e_Å": -0.01}, "binding": {"value": {"quantity": "adsorption energy of the whole precursor, which is negative where it binds", "eV": {"r²SCAN+rVV10": -0.53, "HSE06-D3(BJ)": -0.58, "optB88-vdW": -0.67, "rev-vdW-DF2": -0.44, "ωB97M-V": -0.57}, "agreement": "The slab's 5 methods with dispersion agree on the sign, and span 0.23 eV, or 43% of r²SCAN+rVV10's value."}, "held_by": "no bond or hydrogen bond, going by distances", "shortest_distances_Å": {"its C to an inhibitor's Cl": 3.4}, "height_of_its_Mo_above_the_undisturbed_layer's_highest_heavy_atom_Å": 2.1, "bader_charge_of_the_bound_molecule_e": -0.03}, "reactions": [{"sort": "loss of its CO to the gas", "equation": "Mo(CO)₆ → Mo(CO)₅* + CO", "outcome": "DFT converged a saddle, which in the learned potential leads from the whole precursor to the products. On the way in between the inhibitors, the potential found no hump that lay above both its own top of the reaction and a level 1.1 eV under the gas.", "values": [{"quantity": "energy of the saddle, from the layer and the gas apart", "eV": {"r²SCAN+rVV10": 1.35, "HSE06-D3(BJ)": 1.33, "optB88-vdW": 1.21, "rev-vdW-DF2": 1.58, "ωB97M-V": 1.16}, "agreement": "The slab's 5 methods with dispersion agree on the sign, and span 0.42 eV, or 31% of r²SCAN+rVV10's value."}, {"quantity": "barrier, from the bound precursor to the saddle", "eV": {"r²SCAN+rVV10": 1.87, "HSE06-D3(BJ)": 1.91, "optB88-vdW": 1.88, "rev-vdW-DF2": 2.02, "ωB97M-V": 1.73}, "agreement": "The slab's 5 methods with dispersion span 0.29 eV, or 16% of r²SCAN+rVV10's value."}, {"quantity": "that top less the same reaction's on the clean face, each from its own reactants apart, in its own cell and at its own best site, which needn't be the same one", "eV": {"r²SCAN+rVV10": 0.81, "HSE06-D3(BJ)": 0.85, "optB88-vdW": 0.79, "rev-vdW-DF2": 0.92, "ωB97M-V": 0.59}, "agreement": "The slab's 5 methods with dispersion agree on the sign, and span 0.33 eV, or 41% of r²SCAN+rVV10's value."}, {"quantity": "reaction energy with all the products on the surface, from the layer and the gas apart", "eV": {"r²SCAN+rVV10": 0.78, "HSE06-D3(BJ)": 0.67, "optB88-vdW": 0.64, "rev-vdW-DF2": 1.0, "ωB97M-V": 0.54}, "agreement": "The slab's 5 methods with dispersion agree on the sign, and span 0.46 eV, or 59% of r²SCAN+rVV10's value."}, {"quantity": "reaction energy with its last product in the gas, from the layer and the gas apart", "eV": {"r²SCAN+rVV10": 0.91, "HSE06-D3(BJ)": 0.81, "optB88-vdW": 0.83, "rev-vdW-DF2": 1.12, "ωB97M-V": 0.67}, "agreement": "The slab's 5 methods with dispersion agree on the sign, and span 0.45 eV, or 49% of r²SCAN+rVV10's value."}], "states": [{"state": "the reaction's top", "energy_eV": 1.35, "lengths_Å": {"Mo130–N98": 2.91, "Mo130–C131": 3.11}, "height_of_its_Mo_above_the_undisturbed_layer's_highest_heavy_atom_Å": -0.8, "bonded_neighbours_Å": {"N98": "H100 1.02, H99 1.02, Si64 1.77", "Mo130": "C141 1.93, C139 2.04, C137 2.05, C133 2.05, C135 2.05", "C131": "O132 1.13"}, "bader_charges_e": {"N98": -1.53, "Mo130": 1.42, "C131": 1.15}, "gap_eV": {"r²SCAN+rVV10": 2.49, "HSE06-D3(BJ)": 3.29}, "dipole_e_Å": -0.49}, {"state": "the products on the surface", "energy_eV": 0.78, "lengths_Å": {"Mo130–N98": 2.39, "Mo130–C131": 5.15}, "height_of_its_Mo_above_the_undisturbed_layer's_highest_heavy_atom_Å": -1.4, "bonded_neighbours_Å": {"N98": "H100 1.02, H99 1.02, Si64 1.79, Mo130 2.39", "Mo130": "C141 1.96, C139 2.03, C135 2.03, C133 2.04, C137 2.06, N98 2.39", "C131": "O132 1.13"}, "bader_charges_e": {"N98": -1.54, "Mo130": 1.45, "C131": 1.21}, "gap_eV": {"r²SCAN+rVV10": 2.95, "HSE06-D3(BJ)": 3.68}, "dipole_e_Å": -0.57}, {"state": "the surface without what leaves", "energy_eV": 0.91, "lengths_Å": {"Mo130–N98": 2.39}, "height_of_its_Mo_above_the_undisturbed_layer's_highest_heavy_atom_Å": -1.4, "bonded_neighbours_Å": {"N98": "H100 1.02, H99 1.02, Si64 1.79, Mo130 2.39", "Mo130": "C141 1.96, C139 2.02, C135 2.03, C133 2.05, C137 2.05, N98 2.39"}, "bader_charges_e": {"N98": -1.54, "Mo130": 1.45}, "gap_eV": {"r²SCAN+rVV10": 2.95, "HSE06-D3(BJ)": 3.67}, "dipole_e_Å": -0.58}], "positions_Å": {"the reaction's top": "Si64 7.92 7.56 12.58; N98 7.30 7.73 14.23; H99 8.14 7.65 14.80; H100 6.95 8.66 14.42; Mo130 6.50 6.45 16.71; C131 7.50 9.37 17.10; O132 7.52 9.94 18.08; C133 8.06 5.15 16.40; O134 9.00 4.51 16.47; C135 5.25 5.95 15.16; O136 4.54 5.71 14.30; C137 7.71 6.90 18.30; O138 8.36 7.04 19.23; C139 5.16 7.73 17.55; O140 4.46 8.38 18.19; C141 5.72 5.18 17.94; O142 5.25 4.46 18.72"}}, {"sort": "a reaction in which the face's Si–N bond parts", "equation": "Mo(CO)₆ → MoC₆O₆(NH₂)*, with what it took from the face in brackets"}], "not_searched": ["No attack on the inhibitor was searched, since none of the usual sorts suits it and this precursor."], "rates": {"celsius": [150, 250, 350], "gas_pressure_Pa": 10, "log10_collisions_with_a_site_per_second": [4.2, 4.2, 4.1], "the_whole_molecule": {"vibrations": "estimated", "entropy_of_adsorption_J_per_mol_K_at_250_C_and_1_bar": -162, "desorption": {"log10_prefactor_per_second_at_250_C": 16.4, "arrhenius_activation_energy_eV_at_250_C": {"r²SCAN+rVV10": 0.41, "optB88-vdW": 0.56, "HSE06-D3(BJ)": 0.47, "ωB97M-V": 0.46}, "log10_rate_constant_per_second": {"r²SCAN+rVV10": [11.5, 12.5, 13.1], "rev-vdW-DF2": [12.5, "at once", "at once"], "optB88-vdW": [9.8, 11.1, 11.9], "HSE06-D3(BJ)": [10.8, 11.9, 12.6], "ωB97M-V": [10.9, 12.0, 12.7], "spread": [2.7, null, null]}}, "log10_share_of_sites_taken_if_it_did_not_react": {"r²SCAN+rVV10": [-7.3, -8.3, -9.0], "rev-vdW-DF2": [-8.3, -9.1, -9.6], "optB88-vdW": [-5.6, -6.9, -7.8], "HSE06-D3(BJ)": [-6.6, -7.8, -8.5], "ωB97M-V": [-6.7, -7.8, -8.6], "spread": [2.7, 2.2, 1.8]}}, "reactions": [{"equation": "Mo(CO)₆ → Mo(CO)₅* + CO", "vibrations": "estimated", "over_its_transition_state_from_the_bound_molecule": {"log10_prefactor_per_second_at_250_C": 12.0, "arrhenius_activation_energy_eV_at_250_C": {"r²SCAN+rVV10": 1.85, "rev-vdW-DF2": 2.01, "optB88-vdW": 1.87, "HSE06-D3(BJ)": 1.9, "ωB97M-V": 1.71}, "log10_rate_constant_per_second": {"r²SCAN+rVV10": [-10.1, -5.9, -3.0], "rev-vdW-DF2": [-11.9, -7.4, -4.3], "optB88-vdW": [-10.2, -6.0, -3.1], "HSE06-D3(BJ)": [-10.6, -6.3, -3.4], "ωB97M-V": [-8.4, -4.5, -1.9], "spread": [3.5, 2.9, 2.4]}}, "log10_reverse_rate_constant_per_second": {"r²SCAN+rVV10": [5.7, 7.0, 7.8], "rev-vdW-DF2": [5.5, 6.8, 7.7], "optB88-vdW": [5.6, 6.9, 7.8], "HSE06-D3(BJ)": [4.5, 6.0, 7.0], "ωB97M-V": [5.1, 6.5, 7.4], "spread": [1.2, 1.0, 0.8]}, "desorption_of_its_by_product": "at once", "log10_chance_that_a_colliding_molecule_reacts_before_it_leaves": {"r²SCAN+rVV10": [-21.6, -18.4, -16.1], "rev-vdW-DF2": [-24.4, -20.6, -18.0], "optB88-vdW": [-20.0, -17.1, -15.0], "HSE06-D3(BJ)": [-21.5, -18.2, -16.0], "ωB97M-V": [-19.3, -16.5, -14.6], "spread": [5.1, 4.1, 3.4]}, "log10_rate_per_site_per_second_if_it_were_the_only_reaction": {"r²SCAN+rVV10": [-17.4, -14.2, -12.0], "rev-vdW-DF2": [-20.2, -16.5, -13.9], "optB88-vdW": [-15.8, -12.9, -10.9], "HSE06-D3(BJ)": [-17.3, -14.1, -11.9], "ωB97M-V": [-15.1, -12.4, -10.4], "spread": [5.1, 4.1, 3.5]}}, {"equation": "Mo(CO)₆ → MoC₆O₆(NH₂)*, with what it took from the face in brackets"}]}}, "run_times": ["annealing of the layer with the learned potential PET-MAD and D3(BJ), 2 runs (129 to 141 atoms): 452 to 609 s each on 16 vCPUs (AMD EPYC, Intel Xeon).", "search for the precursor's poses on the layer with the learned potential PET-MAD and D3(BJ), 2 runs (142 to 154 atoms): 887 to 1,001 s each on 16 vCPUs (AMD EPYC).", "search for the precursor's reaction in the layer with the learned potential PET-MAD and D3(BJ), 4 runs (142 to 154 atoms): 2,139 to 3,441 s each on 16 vCPUs (AMD EPYC, Intel Xeon).", "r²SCAN+rVV10 relaxation of a molecule in the DFT code, with the learned potential PET-MAD choosing the steps, 2 runs (2 to 13 atoms): 14 to 85 s each on 8 vCPUs (AMD EPYC).", "r²SCAN+rVV10 single point of a molecule in the DFT code, with a search for lower electronic states, 2 runs (2 to 13 atoms): 18 to 46 s each on 8 vCPUs (AMD EPYC).", "r²SCAN+rVV10 relaxation, with the learned potential PET-MAD choosing the steps, 25 runs (129 to 154 atoms): 17 to 488 s each on 16 vCPUs (AMD EPYC, Intel Xeon).", "anneals by molecular dynamics, and relaxations with a learned potential, and not DFT, 8 runs (142 to 154 atoms): 52 to 182 s each on one shared H100.", "r²SCAN+rVV10 single point, with a search for lower electronic states, 15 runs (129 to 154 atoms): 71 to 281 s each on 16 vCPUs (AMD EPYC, Intel Xeon).", "r²SCAN+rVV10 search for a saddle in the DFT code, with the learned potential PET-MAD choosing the steps, 7 runs (142 to 154 atoms): 84 to 637 s each on 16 vCPUs (AMD EPYC, Intel Xeon).", "rev-vdW-DF2 single point, with a search for lower electronic states, 3 runs (129 to 154 atoms): 35 to 73 s each on 16 vCPUs (AMD EPYC, Intel Xeon).", "optB88-vdW single point, with a search for lower electronic states, 3 runs (129 to 154 atoms): 37 to 61 s each on 16 vCPUs (AMD EPYC, Intel Xeon).", "HSE06-D3(BJ) single point, with a search for lower electronic states, 3 runs (129 to 154 atoms): 134 to 216 s each on 16 vCPUs (AMD EPYC, Intel Xeon).", "ωB97M-V single point, with a search for lower electronic states, 3 runs (129 to 154 atoms): 485 to 819 s each on 16 vCPUs (AMD EPYC, Intel Xeon).", "rev-vdW-DF2 single point of a molecule in the DFT code, with a search for lower electronic states, 2 runs (2 to 13 atoms): 12 to 25 s each on 8 vCPUs (AMD EPYC).", "optB88-vdW single point of a molecule in the DFT code, with a search for lower electronic states, 2 runs (2 to 13 atoms): 10 to 25 s each on 8 vCPUs (AMD EPYC).", "HSE06-D3(BJ) single point of a molecule in the DFT code, with a search for lower electronic states (13 atoms): 9 s on one H200.", "ωB97M-V single point of a molecule in the DFT code, with a search for lower electronic states (13 atoms): 17 s on one H200.", "HSE06-D3(BJ) single point of a molecule in the DFT code, with a search for lower electronic states (2 atoms): 11 s on 8 vCPUs (AMD EPYC).", "ωB97M-V single point of a molecule in the DFT code, with a search for lower electronic states (2 atoms): 28 s on 8 vCPUs (AMD EPYC).", "rev-vdW-DF2 single points on 6 structures in the DFT code, with a search for lower electronic states, 2 runs (142 to 154 atoms): 287 to 410 s each on 16 vCPUs (AMD EPYC).", "optB88-vdW single points on 6 structures in the DFT code, with a search for lower electronic states, 2 runs (142 to 154 atoms): 345 to 427 s each on 16 vCPUs (Intel Xeon).", "HSE06-D3(BJ) single points on 6 structures in the DFT code, with a search for lower electronic states, 2 runs (142 to 154 atoms): 1,065 to 2,799 s each on 16 vCPUs (AMD EPYC, Intel Xeon).", "ωB97M-V single points on 6 structures in the DFT code, with a search for lower electronic states, 2 runs (142 to 154 atoms): 3,396 to 5,724 s each on 16 vCPUs (AMD EPYC)."]}